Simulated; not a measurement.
{"formula": "Cs2Np2(PO4)F7", "space_group": "P2_1/c", "property": "refractive index and optical absorption", "method": {"name": "r²SCAN by independent particles, moved to HSE06's gap, without excitons, local fields, phonons or spin–orbit coupling", "program": "dft", "known_error": "We have no test on magnets, and in our tests on 54 other crystals with direct gaps over 1.2 eV, it missed the refractive index measured below the gap by 3% on average."}, "notes": ["Spin–orbit coupling, which is left out, splits a partly filled f shell, and may change the gap and this spectrum markedly.", "The onsets share the error of HSE06's gap. We have no test on such magnets, and in our tests on four magnetic dioxides of actinides HSE06 missed the measured gap by 0.3 eV on average.", "The remaining notes are on the crystal's structure and ground state.", "A partly filled 5f shell has several states in r²SCAN, and a calculation can end in one that is up to 0.1 eV per atom above the lowest, with another gap and another ranking of the magnetic orders.", "The ground state's moments on neptunium are the spins alone, without the orbital moments that spin–orbit coupling brings. The real moments on neptunium, and their order, may be quite different, or they may vanish.", "r²SCAN puts the filled 5f levels of neptunium too high and the empty ones too low, so the real gap may be much wider than r²SCAN's, as it was by 1.5 to 2 eV in our tests of three dioxides.", "With spin–orbit coupling a gap in r²SCAN is usually too narrow, so it needn't be nearer the real one than the gap without.", "r²SCAN can choose the wrong magnetic order, or give one to a crystal that really has none."], "caution": "Some of these results are doubtful; see the notes after them.", "structure": {"cell": {"a": 8.888, "b": 16.344, "c": 7.822, "beta": 112.12}, "sites": [["Cs", "4e", 0.0278, 0.1686, 0.4098], ["Cs", "4e", 0.3527, 0.0065, 0.7385], ["Np", "4e", 0.1466, 0.5798, 0.6713], ["Np", "4e", 0.4564, 0.74, 0.9906], ["P", "4e", 0.2732, 0.1268, 0.1217], ["O", "4e", 0.0951, 0.1464, 1.0021], ["O", "4e", 0.293, 0.0346, 0.1662], ["O", "4e", 0.3263, 0.1729, 0.3076], ["O", "4e", 0.3807, 0.1512, 0.0149], ["F", "4e", 0.0497, 0.5263, 0.3751], ["F", "4e", 0.0988, 0.5495, 0.9141], ["F", "4e", 0.1729, 0.7048, 0.8159], ["F", "4e", 0.2852, 0.649, 0.5213], ["F", "4e", 0.3472, 0.6945, 0.1994], ["F", "4e", 0.3945, 0.6003, 0.9112], ["F", "4e", 0.4293, 0.1951, 0.7009]], "relaxed_in": "r²SCAN", "starting_structure": "a calculated one from the Materials Project"}, "values": {"refractive_index_at_long_wavelengths": 1.64, "electronic_permittivity": 2.7, "refractive_index_at_589_nm": 1.66, "refractive_index_at_589_nm_by_polarisation": {"at 32° from c": 1.65, "along b": 1.66, "at 54° from a": 1.67}, "birefringence_at_long_wavelengths": 0.015, "birefringence_at_589_nm": 0.018, "abbe_number": 45, "onset_of_direct_absorption_at_1_per_μm_eV": 3.54, "onset_above_band_gap_eV": 0.07, "onset_of_direct_absorption_at_10_per_μm_eV": 5.68, "direct_absorption_at_589_nm_per_μm": 0, "efficiency_of_an_ideal_solar_cell_0.5_μm_thick_by_direct_absorption_percent": 0.9}, "ground_state": {"method": "r²SCAN", "program": "dft", "energy_above_hull_meV_per_atom": 0, "magnetic_order": "ferromagnetic", "kind_of_order_is_decided_in_this_method": false}, "notes_on_the_results": {"notes": ["Every transition is moved up by 2.32 eV, which makes the least direct gap 3.47 eV, as in HSE06. That is also its band gap.", "The transition across r²SCAN's least direct gap, at Γ, is forbidden or nearly so: its Kane energy 2|p|²/m is under 0.01 eV. No transition at that point up to 3.0 eV higher has a mean Kane energy of 1 eV.", "Some polarisation reaches 1 per μm at 3.52 eV, and at 3.69 eV all of them do, a spread of 0.16 eV. The first polarisation lies at 30° from c and the last at 11° from c, 41° apart. In between, the strongest absorption falls back to 1.6 per μm, at 3.68 eV.", "Up to 10 eV, the mean ε₂, smoothed by 0.1 eV, has peaks of 0.78 at 6.5 eV, 0.95 at 7.6 eV, 1.1 at 8.4 eV and 1.1 at 9.2 eV.", "The shift exceeds the gap that it corrects, so the strength of the absorption near the edge is uncertain. Where that absorption is strong, the index is uncertain too, even at long wavelengths. In a magnet one shift for all transitions is crude, and those within an ion's own shell, which colour many such crystals, are missing. With Np, spin–orbit coupling could lower the edge by anything from almost nothing to about 1.2 eV, and no value from this spectrum is corrected for that. If p, d or f levels of Np form a band edge, spin–orbit coupling mixes them, which can brighten a weak or forbidden transition, though not one that parity forbids, and can shrink the spread between polarisations. r²SCAN misplaces the f levels of Np, so the transitions from or to them are unreliable.", "The remaining notes are on the crystal's structure and ground state.", "The magnetic order is undecided, since the lowest states are too close to rank with confidence.", "The gap depends on the order: in r²SCAN and on the same k-points, another state, with opposed spins and no net moment, has a gap that is 0.13 eV wider.", "The ground state's band edges weren't searched for again with spin–orbit coupling, so its gap with that may be too wide."]}, "run_times": {"this_property": ["HSE06 single point with band energies, 2 runs (64 atoms, 6 k-points, bands at 1 k-point, spin-polarised): 30 to 41 min each on 32 vCPUs (Intel Xeon).", "PBEsol+U single point, with its SCF unconverged (64 atoms, 4 k-points, spin-polarised): 9.1 min on 4 vCPUs (AMD EPYC).", "PBEsol+U single point (64 atoms, 4 k-points, spin-polarised): 10 min on 4 vCPUs (AMD EPYC).", "PBEsol+U search for the lowest filling of the orbitals, with its SCF unconverged (64 atoms, 4 k-points, spin-polarised, light settings): 5.3 min on 4 vCPUs (AMD EPYC).", "r²SCAN single point with independent-particle optics (64 atoms, 40 k-points, 308 empty bands, k·p interpolation between the k-points, spin-polarised): 42 min on 32 vCPUs (AMD EPYC).", "r²SCAN single point with independent-particle optics (64 atoms, 40 k-points, 1 k-point for the optics, 180 empty bands, spin-polarised): 15 min on 16 vCPUs (AMD EPYC).", "Together these used 66 vCPU-hours."]}}